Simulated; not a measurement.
{"material": "amorphous Zr₀.₇Zn₀.₃O₁.₂₄N₀.₃₁ on 4H-SiC", "family": "amorphous insulators on GaN and silicon carbide", "design": {"channel": "4H-SiC", "host": "Zr", "guest": "Zn", "share": 0.3, "nitrogen": 0.2}, "what": "band alignment of amorphous Zr₀.₇Zn₀.₃O₁.₂₄N₀.₃₁ on 4H-SiC(0001)", "method": "The line-up is the mean of 10 stacks in r²SCAN, and the insulator's edges are the median of 6 vibrating cells in dielectric-dependent PBE0. All were quenched with the learned potential PET-MAD. The channel's edges are HSE06's, with spin–orbit coupling. The code is our DFT code, but for the channel's lattice and spin–orbit shift and the permittivity, which are VASP's. The interfaces are abrupt, with no interlayer. A stack has a gap if r²SCAN gives it over 0.3 eV at its one k-point. The others are averaged in, and the barriers are unsound if they are the majority. The optical permittivity is from r²SCAN in VASP.", "check_against_measurements": {"summary": "Barriers for holes were compared with 18 photoemission values from three groups, mostly of simple oxides on GaN. A change of insulator within one group's values was 0.63 eV off, against 1.03 eV for predicting no change, but among the metal oxides alone it was hardly better than predicting no change. Barriers for electrons failed the same check (1.6 eV off, no better than no change), and oxynitrides, the interface's own dipole and the other properties are unchecked.", "properties": {"barrier for holes": {"bar": "missed, with an error in a change of 0.63 eV, where 0.5 was allowed and predicting no change gives 1.03", "least_change_taken_as_resolved": "0.65 eV"}}, "failed": {"barrier for electrons": "an error in a change of 1.63 eV, against a bar of 0.50 and 1.60 for predicting no change"}}, "known_limit": "Against 12 measured cases on GaN and SiC, ten of this method's conduction edges were within about 0.8 eV, as often high as low. MgO's was about 3 eV too low, and that of an oxide of Al and Ti 1.5 eV too high. So a change in the barrier for electrons between insulators was no better than predicting none.", "caveats": ["By our own rule, a cell is partly crystallised if its cations' strongest Bragg peak is over half a perfect crystal's. Glassy ones have 0.15 to 0.4 of it, and some lie between.", "The hybrid's gaps of these glasses can miss those of real films by about 2 eV either way. Silica's is 9.9 eV against a measured 8.9 (Afanas'ev and Stesmans, 2000), and MgO's barriers on GaN are 2.3 eV for holes and 0.1 for electrons, against a measured 1.2 and 2.8 (Supardan and colleagues, 2019)."], "percent_of_stacks_with_a_gap": 100.0, "channel_gap_ev": 3.137, "values": {"electron_barrier_ev": -0.022, "hole_barrier_ev": 1.035, "insulator_gap_ev": 4.15, "density_g_cm3": 5.398, "optical_permittivity": 5.049}, "standard_errors_of_sampling": {"electron_barrier_ev": 0.086, "hole_barrier_ev": 0.099, "insulator_gap_ev": 0.093, "density_g_cm3": 0.041, "optical_permittivity": 0.047}, "partly_crystallised_but_counted_with_the_rest": {"stacks": "0 of 10", "cells_of_the_glass": "0 of 6"}, "definitions": "The barrier for holes is the channel's valence edge less the insulator's, and that for electrons is the insulator's conduction edge less the channel's. By our own rule, the glass's valence edge passes over one filled level for every 20 anions, which in oxides usually puts it 0.2 to 0.7 eV under the highest, and with nitrogen can put it further. Its conduction edge passes over up to as many empty levels that are spread over fewer than ten atoms.", "run_times": ["r²SCAN and HSE06 on the channel's crystal in our DFT code (8 atoms): 8 s on 16 vCPUs (Intel Xeon).", "melt, quench and vibrations of the glass with PET-MAD, 6 runs (109 atoms): 2,217 to 3,262 s each on 4 vCPUs (AMD EPYC).", "r²SCAN relaxation of the glass in our DFT code, 6 runs (109 atoms): 235 to 1,387 s each on 16 vCPUs (AMD EPYC, Intel Xeon).", "levels of the glass in our DFT code, once with HSE06 and twice with dielectric-dependent PBE0, 6 runs (109 atoms): 264 to 502 s each on 16 vCPUs (AMD EPYC, Intel Xeon).", "melt and quench of the insulator on the channel with PET-MAD, 10 runs (281 atoms): 1,092 to 2,116 s each on 16 vCPUs (AMD EPYC, Intel Xeon).", "r²SCAN relaxation of the stack in our DFT code, 10 runs (377 atoms): 192 to 466 s each on 16 vCPUs (AMD EPYC, Intel Xeon)."]}